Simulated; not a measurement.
{"property": "adsorption energy", "adsorbate": "NiCp2", "adsorbate_name": "bis(cyclopentadienyl)nickel", "adsorbate_formula": "C10H10Ni", "surface": "bare Mo(110)", "series": ["Adsorption of the compounds MCp2 on bare Mo(110), changing the central atom M", "Adsorption of NiCp2 on the close-packed faces of bare metals, changing the metal", "Adsorption of NiCp2 on the metals, nitrides and oxides that meet in selective deposition, changing the surface"], "definition": "The energy of the slab with one adsorbate, less those of the relaxed clean slab and the free adsorbate, so that a negative one means binding. It has no zero-point, thermal or spin–orbit term.", "method": "Plane-wave PAW DFT, with a dipole correction and Gaussian smearing of 0.2 eV, extrapolated to none. r²SCAN+rVV10 relaxed the slabs at a cutoff of 570 eV with a Γ-centred 3×3 mesh. rev-vdW-DF2 and vdW-DF2 each relaxed the lowest structure and its references again, with no search of its own (so a looser form may be lower in it) and with the slab scaled to its own lattice, at 510 eV (570 for vdW-DF2). The free adsorbate is in a box, at Γ with 0.01 eV of smearing, relaxed from a conformer that the learned potential OrbMol chose. The DFT code's cutoffs are the middle of a smooth edge, and its single points have its search for lower electronic states. The slab's runs have no spin, and that with the adsorbate was tested for a magnetic state.", "slab": "The slab was cut from the bulk crystal, with 4 atomic layers. The lowest 2 are held at the bulk's places. Its cell has 64 Mo, and one adsorbate on one side, which is 0.89 per nm².", "search": "The learned potential PET-MAD with D3 and another learned potential proposed poses from 240 starts and 48 further moves. DFT took a few steps in 17 trials, and went on to relax 4. The search was for the whole molecule, and didn't look for its reactions, whose products may lie much lower. A further search with PET-MAD, from 80 more starts, let the molecule's ligands slip on its metal, and DFT's trials include its best whole poses. Starts were put in contact, so a barrier may lie between the gas and a structure here.", "known_errors": "Against 16 measured energies of NH₃ and small organic molecules on Cu, Ag, Au and Pt, r²SCAN+rVV10 failed our check. It missed them by 0.22 eV on average (31% of their mean), always binding too strongly, and changes between like cases by 0.22 eV (42%). The other methods' errors in the energies were 11% in rev-vdW-DF2, 34% in vdW-DF2 and 55% in RPBE (4 cases). None of those adsorbates had Ni. Against the RPA on its own structures, on Cu, Ru, Mo and TiN, r²SCAN+rVV10 bound molecules more strongly by 0.42 eV on average (44%, in 38 cases), and atoms and radicals by 0.45 eV (12%, in 17). rev-vdW-DF2 did so by 21% and 13%. In 70 random cases, two searches that were at least as thorough as this one differed by over 0.05 eV in five (by up to 1.2 eV, or about 50%), and in a sixth only one of them found a minimum with the molecule whole. So a lower structure is missed in a few per cent or more. In 25 cases, 1.3 to 2 times the area moved the energy by 0.02 eV on average (1%), and 0.19 at most. On ten metallic faces two more held layers moved CO's and O's energies by 0.06 eV on average (2%), and by 0.13 at most.", "notes": ["A ligand has slipped or loosened, so that 3 of the molecule's 10 Ni–C bonds are still near a normal length."], "doubts": ["Some of these results are doubtful; see the notes after them."], "adsorption_energy_eV": {"r²SCAN+rVV10": -5.18, "rev-vdW-DF2": -5.18, "vdW-DF2": null}, "why_null": {"vdW-DF2": "It didn't keep this form in that functional. It is split into C5H5Ni (bonded to the surface's Mo) and C5H5 (bonded to the surface's Mo). Within the adsorbate 9 Ni–C bonds opened."}, "agreement": "The 2 functionals agree on the sign. They span 0.00 eV, or 0% of r²SCAN+rVV10's value.", "lower_product_from_another_start": {"about": "So in r²SCAN+rVV10 the whole adsorbate is at best metastable. The barrier to this wasn't calculated and may be high, and other products may lie lower.", "binding": "It is split into C10H9Ni (bonded to the surface's Mo) and H (bonded to the surface's Mo). Within the adsorbate 6 Ni–C and 1 C–H bonds opened.", "energy_from_the_same_zero_eV": {"r²SCAN+rVV10": -5.43, "rev-vdW-DF2": -5.34, "vdW-DF2": -3.39}}, "in_r²SCAN+rVV10": {"geometry": {"about": "A bond here is a distance within 0.4 Å of the sum of two covalent radii, or 0.3 Å with H.", "binding": "Its Ni is bonded to 4 Mo of the surface; 6 of its C are each bonded to 1 Mo of the surface; 1 of its C is bonded to 2 Mo of the surface; 2 of its C are each bonded to 3 Mo of the surface. Within the adsorbate 7 Ni–C bonds opened.", "bonds_to_the_surface": {"adsorbate Ni (which had bonds to 10 C) to surface Mo": {"ang": [2.38, 2.45, 2.81, 2.84], "bond_index_ICOBI": [0.34, 0.36, 0.24, 0.19]}, "adsorbate C (which had bonds to 2 C, 1 H and 1 Ni) to surface Mo": {"ang": [2.17, 2.21, 2.27, 2.27, 2.38, 2.38, 2.4, 2.49, 2.53, 2.56, 2.56, 2.61, 2.61, 2.66], "bond_index_ICOBI": [0.46, 0.43, 0.45, 0.4, 0.36, 0.27, 0.28, 0.24, 0.19, 0.18, 0.13, 0.17, 0.18, 0.19]}}, "height_of_its_lowest_C_over_the_outermost_Mo_ang": 1.81, "its_most_changed_bonds_free_and_adsorbed_ang": {"Ni–C": [[2.168, 4.439], [2.168, 4.416], [2.168, 3.377], [2.168, 3.222]], "C–C": [[1.421, 1.517], [1.421, 1.506], [1.421, 1.492], [1.421, 1.489]], "C–H": [[1.079, 1.122], [1.079, 1.105], [1.079, 1.104], [1.079, 1.097]]}, "largest_move_in_the_slab_but_for_H_ang": {"Mo": 0.22}, "shortest_distance_to_its_periodic_images_ang": 3.11}, "parts_of_the_energy_eV": {"straining_the_slab": 0.55, "straining_the_adsorbate": 6.8, "between_its_periodic_images_without_the_slab": -0.02, "joining_the_two_in_those_shapes": -12.51}, "rVV10's_term_within_the_whole_eV": -1.16, "bader_charges_e": {"net_on_the_adsorbate's_atoms": -2.15, "at_its_closest_bonds_before_and_after": {"adsorbate Ni (which had bonds to 10 C)": [0.83, -0.01], "adsorbate C (which had bonds to 2 C, 1 H and 1 Ni)": [-0.12, -0.21], "surface Mo": [-0.07, 0.32]}}, "dipole_of_the_free_adsorbate_debye": 0.0, "work_function_clean_and_covered_eV": [4.74, 3.57], "d_band_centre_of_the_clean_site_from_the_fermi_level_eV": {"Mo": -0.22}, "moments_muB": {"free_adsorbate": 2.0, "clean_slab": 0.0, "slab_with_the_adsorbate": 0.0, "of_which_on_the_adsorbate_by_hirshfeld": 0.0}, "other_relaxed_structures": [{"binding": "Its Ni is bonded to 4 Mo of the surface; 4 of its C are each bonded to 2 Mo of the surface; 2 of its H are each bonded to 1 Mo of the surface; 2 of its C are each bonded to 1 Mo of the surface. Within the adsorbate 4 Ni–C bonds opened.", "closest_bonds": ["adsorbate Ni (which had bonds to 10 C) to surface Mo, 2.44 Å", "adsorbate Ni (which had bonds to 10 C) to surface Mo, 2.44 Å"], "energy_from_the_same_zero_eV": -3.87}], "structure": {"about": "In Å, from the slab's nearest atom, with z along the outward normal.", "cell_ang": [[10.891, 0.0, 0.0], [-3.63, 10.268, 0.0], [0.0, 0.0, 28.0]], "adsorbate": ["Ni 2.72 -3.98 1.83", "C 0.01 -7.47 2.22", "C 1.29 -8.14 2.22", "C 2.35 -7.15 2.22", "C 1.74 -5.79 2.24", "C 0.28 -6.06 1.94", "H -0.86 -7.84 2.73", "H 1.42 -9.16 2.57", "H 3.29 -7.33 2.74", "H 1.91 -5.24 3.18", "H -0.47 -5.32 2.27", "C 1.22 -0.95 1.83", "C 2.73 -0.93 2.01", "C 3.07 -2.19 2.73", "C 1.83 -2.81 3.15", "C 0.73 -2.16 2.49", "H 0.65 -0.02 2.06", "H 3.19 -0.04 2.45", "H 3.97 -2.23 3.32", "H 1.71 -3.37 4.07", "H -0.29 -2.23 2.84"], "nearest_atoms_of_the_slab": ["Mo 0.00 0.00 0.00", "Mo -0.01 -7.72 0.05", "Mo 2.75 -0.02 -0.01", "Mo 1.77 -5.23 0.04", "Mo 2.73 -7.79 0.08", "Mo -0.97 -5.14 0.00", "Mo 0.87 -2.61 0.16", "Mo 3.72 -2.48 0.16", "Mo 4.54 -5.13 0.02", "Mo 0.93 -10.32 -0.03", "Mo -1.80 -2.59 -0.01", "Mo -2.76 -7.71 -0.04", "Mo 5.48 0.00 -0.05", "Mo 5.45 -7.68 -0.04"]}}, "as_the_other_functionals_relaxed_it": {"rev-vdW-DF2": {"lattice_longer_by_percent": 0.1, "bond_from_its_Ni_to_Mo_ang": 2.4}}, "orbital_levels_from_the_vacuum_eV": {"about": "An empty level within 1.2 eV of the vacuum is left out.", "r²SCAN+rVV10": {"free_adsorbate": {"highest_filled": -4.05, "lowest_empty": -2.15}}}, "notes_on_the_results": {"doubts": ["It counts as whole, but has 7 Ni–C bonds stretched by over 18%, and so has gone part of the way to a reaction."]}, "runs_below": "They are those on the slab with its adsorbate, and any that ran out of memory. The references' had like inputs, and are left out with their warnings. The first steps were stopped after six on purpose, which the DFT code can call a failure.", "run_times": ["relaxations with a learned potential, and not DFT (85 atoms): 42 s on one shared H100.", "search for poses with the learned potential PET-MAD-S 1.6.0 and D3, 2 runs (85 atoms): 911 to 998 s each on 16 vCPUs (AMD EPYC).", "r²SCAN+rVV10 first steps from several poses in the DFT code, 5 runs (85 atoms): 934 to 3,255 s each on 16 vCPUs (AMD EPYC, Intel Xeon).", "r²SCAN+rVV10 relaxation, 4 runs (85 atoms): 853 to 1,587 s each on 16 vCPUs (AMD EPYC, Intel Xeon).", "r²SCAN+rVV10 single point (85 atoms): 1,068 s on 16 vCPUs (Intel Xeon).", "r²SCAN+rVV10 single point, 2 runs (85 atoms): 349 to 778 s each on 8 vCPUs (AMD EPYC).", "run in the DFT code that needed more memory: 310 s on 8 vCPUs (AMD EPYC).", "rev-vdW-DF2 relaxation, 2 runs (85 atoms): 331 to 1,641 s each on 8 vCPUs (AMD EPYC, Intel Xeon).", "rev-vdW-DF2 single point, 2 runs (85 atoms): 95 to 170 s each on 8 vCPUs (AMD EPYC, Intel Xeon).", "vdW-DF2 relaxation, 3 runs (85 atoms): 248 to 6,188 s each on 8 vCPUs (Intel Xeon).", "vdW-DF2 single point, 2 runs (85 atoms): 74 to 80 s each on 16 vCPUs (AMD EPYC)."]}